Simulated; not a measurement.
{"formula": "Lu2Mo3O12", "space_group": "Pbcn", "property": "point defect", "of": {"defect": "O vacancy", "site": ["O", "8d", 0.2364, 0.3216, 0.4826]}, "method": {"name": "r²SCAN supercell at one k-point, searched from several starting structures in PBEsol, corrected for its size, and set against HSE06's band edges", "program": "VASP 6.6.1, with our DFT code for the band edges and the permittivity, and pydefect 0.10.1 for the correction", "known_error": "Seven anion vacancies' levels were 0.6 eV from measured ones on average; formation energies were 0.5 eV off for Schottky and Frenkel pairs, nearly all in halides, and a like calculation of neutral oxygen vacancies was 0.8 eV off."}, "notes": ["The remaining notes are on the crystal's structure and ground state.", "In a wide-gap oxide of Ti, V, Nb, Ta, Mo or W, the gap in r²SCAN is typically 0 to 15% below the measured edge of absorption, by our tests."], "caution": "Some of these results are doubtful; see the notes after them.", "structure": {"cell": {"a": 13.753, "b": 9.877, "c": 9.982}, "sites": [["Lu", "8d", 0.1183, 0.2492, 0.0338], ["Mo", "4c", 0, 0.974, 0.25], ["Mo", "8d", 0.1439, 0.3939, 0.383], ["O", "8d", 0.0312, 0.3221, 0.4268], ["O", "8d", 0.0602, 0.1286, 0.8682], ["O", "8d", 0.0858, 0.0778, 0.1684], ["O", "8d", 0.1399, 0.4298, 0.9102], ["O", "8d", 0.1668, 0.3616, 0.2122], ["O", "8d", 0.2364, 0.3216, 0.4826]], "relaxed_in": "r²SCAN", "starting_structure": "a calculated one from the Materials Project"}, "values": {"host_band_gap_eV": 5.49, "stable_charges": [2, 1, 0], "transition_levels": [{"charges": "+2/+1", "above_valence_band_eV": 3.47, "below_conduction_band_eV": 2.02}, {"charges": "+1/0", "above_valence_band_eV": 3.88, "below_conduction_band_eV": 1.6}], "formation_energy_with_fermi_level_at_valence_band_top_eV": {"+2": -4.44, "+1": -0.97, "0": 2.91, "-1": 8.6}, "formation_energy_with_fermi_level_in_mid_gap_eV": 1.04, "growth_for_these_energies": {"favours_the_defect": "most", "chemical_potentials_from_elements_at_0_K_eV": {"O": -2.42}, "in_equilibrium_with": ["solid Lu₂MoO₆ from the Materials Project", "solid MoO₂ from the Materials Project"]}, "opposite_growth": {"chemical_potentials_from_elements_at_0_K_eV": {"O": -1.1}, "in_equilibrium_with": ["O₂ gas at 1000 K and 1 bar"], "adds_to_formation_energy_eV": 1.32}, "unpaired_electrons": {"+2": 0, "+1": 1, "0": 0}, "capture_of_a_carrier": {"charge_before": 1, "captures": "hole", "zero_phonon_line_eV": 3.47, "relaxation_energy_eV": 0.92, "mean_phonon_energy_meV": 76, "huang_rhys_factor": null, "classical_barrier_to_nonradiative_capture_eV": 1.77, "emission_peak_if_radiative_eV": 2.55, "emission_width_at_300_K_eV": 0.65}}, "ground_state": {"method": "r²SCAN", "program": "our DFT code", "energy_above_hull_meV_per_atom": 0, "magnetic_order": "none"}, "notes_on_the_results": {"notes": ["Charges from +2 to −2 were calculated, in a supercell of 68 atoms whose images lie 9.9 Å apart. There, at one mean-value k-point, away from Γ, VASP relaxed eleven defect structures with PBEsol, and then, with r²SCAN, the best at each charge that the defect held. A relaxation stops, often at its first step in the second functional, once it is predicted to gain under 4 meV more in the first or 8 meV in the second, and that gain is counted. One that runs out of steps may have up to 50 meV left. The size correction (after Kumagai and Oba) uses a static permittivity of 6.7 to 7.3 by axis. Of three sites it is on the one that is lowest at a charge of +2, by 0.35 and 1.24 eV in PBEsol. Its other charges were started only there, and on another site its levels may differ. Of the six sites that O has, only three were calculated.", "Aligned by the mean electrostatic potential, HSE06's valence-band top lies 0.72 eV below r²SCAN's, and its conduction-band bottom 0.37 eV above r²SCAN's, whose gap is 4.39 eV with the supercell's settings. Unless it is said below, a deep level stays put while those edges move, so its depth changes by that edge's shift.", "No negative state was found to be stable in the gap (though the crossing (0/−1) lies only 0.21 eV inside the conduction band).", "At a charge of +2, one O atom nearby moves 2.6 Å, into the empty site (so that the vacancy is then on that atom's site), and then has 1 Mo at 1.73 Å and 1 Lu at 2.34 Å. At a charge of +1, with one unpaired electron and 82% of the atoms' spin on two Mo, one O atom nearby moves 2.7 Å, into the empty site (so that the vacancy is then on that atom's site), and then has 1 Mo at 1.79 Å and 1 Lu at 2.20 Å. At a charge of 0, its nearest Mo (at first 1.76 Å away) moves about 0.2 Å inwards.", "At a charge of +1 the defect can capture a hole from the valence-band top, which frees 3.47 eV. The atoms then move, by 3.9 amu^½ Å in mass-weighted distance, and give 0.92 eV to phonons, so the emission peaks at 2.55 eV. Of that relaxation, 0.33 eV is the correction for the cell's size, mostly for the ions' polarisation beyond it. The motion and its forces are only those within the cell. By the forces that set off that motion, the phonons' mean energy is 76 meV, and so the Huang–Rhys factor is 12. That makes the band 0.62 eV wide at half its height in the cold, and 0.65 eV at 300 K. The two states' parabolas cross 1.8 eV up, which is the classical barrier to capture without light. Any error in HSE06's gap passes into these energies. Stiff modes rule the phonons' mean energy, and far softer ones the atoms' motion, so that Huang–Rhys factor can't be trusted. The hole is taken from its band's edge, though by this method it first traps itself in this crystal, by 0.65 eV, which would lower the zero-phonon line by as much. In our tests in GaN, this method's emission peaks were 0.15 to 0.9 eV too low.", "O₂ is taken as no richer than at 1000 K and 1 bar, and all else is at 0 K. With the Fermi level less than 2.22 eV above the valence-band top its energy is below zero, so it would form until it had pushed the Fermi level back.", "At a charge of −1, where it isn't stable, the last carriers may be the band's own, which only so small a cell holds near the defect. At a charge of +2 and +1 the vacancy has moved from the site that is named to a neighbouring one, which may be of another kind. Only the nearest neighbours are listed, so longer bonds may be left out. In such a compound of Mo, HSE06's gap may be too wide as well as too narrow, and the levels' depths err with it. The edges' error also passes into the formation energies of charged states, and of those with a shallow or localised carrier."]}, "run_times": {"this_property": ["Our DFT code, r²SCAN single point (68 atoms, 8 k-points): 43 s on 4 vCPUs (Intel Xeon 6975P-C).", "Our DFT code, HSE06 single point with band energies (68 atoms, 4 k-points, bands at 4 k-points): 17 min on 32 vCPUs (AMD EPYC).", "Our DFT code, r²SCAN single point with band energies (68 atoms, 3×3×3 k-mesh, bands at 4 k-points): 2.1 min on 4 vCPUs (Intel Xeon Platinum 8259CL).", "Our DFT code, r²SCAN DFPT Γ-point phonons, permittivity and Born charges with their ground state (68 atoms, 8 k-points, further k-points of its own for the field's response): 8.0 min on 16 vCPUs (AMD EPYC).", "pydefect, finite-size charge corrections, 14 runs: 2 to 4 s each on 4 vCPUs, summing to 42 s.", "Its runs, timed or not, include those on the perfect crystal, and any on an element, but not those behind its hull of competing phases."]}}